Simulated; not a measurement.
{"formula": "SnSb3As", "space_group": "Cc", "property": "spin–orbit splittings at the band edges", "method": {"name": "r²SCAN with spin–orbit coupling", "program": "dft", "known_error": "In our tests on 11 semiconductors with no atom heavier than tellurium, r²SCAN's split-off energies were typically 5% under the measured ones (in Carrier and Wei, arXiv:cond-mat/0403409), while its gaps are usually too narrow, and its spin splittings have had only one test against measurement (Sakano et al., arXiv:1205.3005)."}, "notes": ["The bands, and so the gap, were made self-consistent with spin–orbit coupling, with no atom moved.", "Coordinates of k are in the reciprocal axes of the conventional cell."], "caution": "The crystal's structure or ground state is in some doubt; see the notes after the results.", "structure": {"cell": {"a": 11.936, "b": 6.609, "c": 7.99, "beta": 100.74}, "sites": [["Sn", "4a", 0, 0.0798, 0], ["Sb", "4a", 0.0316, 0.3911, 0.2544], ["Sb", "4a", 0.2206, 0.3428, 0.7385], ["Sb", "4a", 0.3624, 0.3245, 0.1723], ["As", "4a", 0.1785, 0.1403, 0.4455]], "relaxed_in": "r²SCAN+rVV10", "starting_structure": "a calculated one from the Alexandria database"}, "values": {"r²SCAN_gap_without_the_coupling_eV": 0.37, "r²SCAN_gap_with_the_coupling_eV": 0.32, "valence_top_at": "near k = (0.03, 0.03, −0.11)", "conduction_bottom_at": "near k = (1, 0.02, 0)", "valence_spin_splitting_meV": 52, "valence_spin_splitting_coefficient_α_eV_Å": 1.0, "conduction_spin_splitting_meV": 7, "conduction_spin_splitting_coefficient_α_eV_Å": 0.17}, "ground_state": {"method": "r²SCAN+rVV10", "program": "dft", "energy_above_hull_meV_per_atom": 86, "magnetic_order": "none"}, "notes_on_the_results": {"notes": ["Without the coupling, neither edge is a threefold level that lies clear of the other bands, so no split-off energy is given.", "Spins at the valence edge: the band's two branches lie 52 meV apart. The edge lies 0.091 Å⁻¹ from Γ, where time reversal makes them meet, and 24 meV higher than the band there. Near Γ they part by 2αk, with a linear coefficient α of 1.01 eV Å along [0 1 0] and next to nothing across it. The edge's offset is partly in a direction with less splitting, and parts the levels only as 0.027 Å⁻¹ would at the largest α. The spins keep mostly to one axis, roughly along [2 0 1]. Their component along it makes up 100% of their squared length, with each direction of k weighted by its splitting squared. Rashba's pattern makes up 50% of the spins' squared length, with the same weights.", "Spins at the conduction edge: the band's two branches lie 6.6 meV apart. The edge lies 0.020 Å⁻¹ from the zone-boundary point k = (1, 0, 0), where time reversal makes them meet, and 1.5 meV lower than the band there. Near that point they part by 2αk, with a linear coefficient α of 0.17 eV Å along [0 1 0], 0.10 roughly along [2 0 3], and next to nothing at right angles to both. The spins turn the opposite way to k as k goes round the point, in Dresselhaus's pattern. Their component along any one axis makes up at most 73% of their squared length, with each direction of k weighted by its splitting squared. Rashba's pattern makes up 13% of the spins' squared length, with the same weights.", "The remaining notes are on the crystal's structure and ground state.", "In r²SCAN+rVV10, a gap as narrow as this crystal's is often half the real one, or less."]}, "run_times": {"this_property": ["r²SCAN single point, 2 runs (10 atoms): 12 s (36 k-points) and 20 s (120 k-points) on 4 vCPUs (AMD EPYC).", "r²SCAN single point with band energies (10 atoms, 72 k-points, bands at 114 k-points): 19 s on 16 vCPUs (AMD EPYC).", "r²SCAN single point with band energies, 2 runs (10 atoms, 72 k-points): 19 s (bands at 11 k-points) and 20 s (bands at 10 k-points) on 4 vCPUs (AMD EPYC).", "r²SCAN+SOC single point with band energies (10 atoms, 48 k-points, with a search for the band edges over many further k-points): 74 s on 16 vCPUs (AMD EPYC).", "Together these used 30 vCPU-minutes."]}}